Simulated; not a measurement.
{"formula": "K2BeF4", "space_group": "Pnma", "property": "band gap", "method": {"name": "HSE06, without phonons or spin–orbit coupling, but for the values that name the coupling", "program": "dft"}, "caution": "The crystal's structure or ground state is in some doubt; see the notes after the results.", "values": {"band_gap_eV": 9.45, "gap_type": "direct", "valence_top_at": "Γ", "conduction_bottom_at": "Γ", "least_direct_gap_eV": 9.45, "band_gap_with_spin_orbit_eV": 9.45}, "structure": {"cell": {"a": 7.285, "b": 5.614, "c": 9.803}, "sites": [["K", "4c", 0.0143, 0.25, 0.1907], ["K", "4c", 0.3425, 0.25, 0.9076], ["Be", "4c", 0.2657, 0.25, 0.5799], ["F", "4c", 0.1919, 0.25, 0.4308], ["F", "4c", 0.4772, 0.25, 0.5856], ["F", "8d", 0.1893, 0.0252, 0.6517]], "relaxed_in": "r²SCAN", "starting_structure": "a calculated one from the Materials Project"}, "ground_state": {"method": "r²SCAN", "program": "dft", "energy_above_hull_meV_per_atom": 0, "band_gap_eV": 8.12, "magnetic_order": "none"}, "notes_on_the_results": {"notes": ["Spin–orbit coupling doesn't change the gap in r²SCAN on this structure, and so is taken not to change HSE06's.", "The remaining notes are on the crystal's structure and ground state.", "The crystal's relaxation began in space group Pna2_1 with 28 atoms in the primitive cell, and ended within 0.03 Å of the higher symmetry of space group Pnma.", "Learned potentials relaxed some other structures of this formula and put them higher, and DFT didn't calculate them, so one may still be lower."], "on_the_method": {"known_error": "In our tests on 19 halides to which it gave over 6 eV, HSE06 was 2 eV narrower than the measured gap on average."}}, "run_times": {"this_property": ["HSE06 single point with band energies (28 atoms, 18 k-points, bands at 6 k-points): 27 s on 16 vCPUs (AMD EPYC).", "r²SCAN+SOC single point with band energies (28 atoms, 24 k-points, with a search for the band edges over many further k-points): 29 s on 16 vCPUs (AMD EPYC).", "Together these used 15 vCPU-minutes.", "Of these, the runs added for a study of the band edges with spin–orbit coupling (methods run: r²SCAN+SOC) used 7.7 vCPU-minutes.", "A calculation may also rest on runs that weren't added for it."]}}